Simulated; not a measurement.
{"formula": "SrF2", "space_group": "Fm-3m", "property": "Bader charges", "method": {"name": "r²SCAN, with Bader's analysis of the density", "program": "our DFT code", "known_error": "In our tests on over 100 crystals, our DFT code's and VASP's mean charges of an element differed by 0.01 e in the median, and by about 0.3 e at most, in perchlorates, where our DFT code's match a calculation with all the electrons."}, "notes": ["A Bader charge is not an oxidation state: in a salt it's usually smaller, and in an alloy it also counts how the atoms share the space.", "Our own script averages the atoms' charges, and gives any maximum of the density on a bond between two like atoms of a non-metal or metalloid to those atoms.", "The remaining notes are on the crystal's structure and ground state.", "The gap of a halide in r²SCAN is typically 25 to 35% too narrow, by our tests."], "structure": {"cell": {"a": 5.791}, "sites": [["Sr", "4a", 0, 0, 0], ["F", "8c", 0.25, 0.25, 0.25]], "relaxed_in": "r²SCAN", "starting_structure": "a calculated one from the Open Quantum Materials Database"}, "values": {"mean_charges_e": {"Sr": 1.72, "F": -0.86}, "mean_basin_volumes_Å3": {"Sr": 16.4, "F": 15.8}}, "ground_state": {"method": "r²SCAN", "program": "our DFT code", "energy_above_hull_meV_per_atom": 0, "magnetic_order": "none"}, "notes_on_the_results": {"notes": ["The remaining notes are on the crystal's structure and ground state.", "The crystal's relaxation began in space group Pnnm with 6 atoms in the primitive cell, and ended within 0.03 Å of the higher symmetry of space group Fm-3m."]}, "run_times": {"this_property": ["Our DFT code, r²SCAN single point with Bader charges (3 atoms, 9×9×9 k-mesh): 3 s on 4 vCPUs (Intel Xeon)."]}}